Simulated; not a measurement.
{"formula": "CsLiPbCl6", "space_group": "P312", "property": "spin–orbit splittings at the band edges", "method": {"name": "r²SCAN with spin–orbit coupling", "program": "dft", "known_error": "In our tests on 11 semiconductors with no atom heavier than tellurium, r²SCAN's split-off energies were typically 5% under the measured ones (in Carrier and Wei, arXiv:cond-mat/0403409), while its gaps are usually too narrow, and its spin splittings have had only one test against measurement (Sakano et al., arXiv:1205.3005)."}, "notes": ["The bands, and so the gap, were made self-consistent with spin–orbit coupling, with no atom moved.", "Coordinates of k are in the reciprocal axes of the conventional cell.", "The remaining notes are on the crystal's structure and ground state.", "The gap of a halide in r²SCAN+rVV10 is typically 25 to 35% too narrow, by our tests."], "structure": {"cell": {"a": 6.557, "c": 7.802}, "sites": [["Cs", "1a", 0, 0, 0], ["Li", "1d", "1/3", "2/3", 0.5], ["Pb", "1f", "2/3", "1/3", 0.5], ["Cl", "6l", 0.3668, 0.0003, 0.6874]], "relaxed_in": "r²SCAN+rVV10", "starting_structure": "a calculated one from the Alexandria database"}, "values": {"r²SCAN_gap_without_the_coupling_eV": 2.16, "r²SCAN_gap_with_the_coupling_eV": 2.16, "valence_top_at": "near k = (0, 0, 0.17)", "conduction_bottom_at": "Γ", "valence_spin_splitting_meV": 13, "valence_spin_splitting_coefficient_α_eV_Å": 0.06, "conduction_spin_splitting_meV": 0, "conduction_spin_splitting_coefficient_α_eV_Å": "under 0.05"}, "ground_state": {"method": "r²SCAN+rVV10", "program": "dft", "energy_above_hull_meV_per_atom": 66, "magnetic_order": "none"}, "notes_on_the_results": {"notes": ["Without the coupling, neither edge is a threefold level that lies clear of the other bands, so no split-off energy is given.", "Spins at the valence edge: the band's two branches lie 13 meV apart. The edge lies 0.134 Å⁻¹ from Γ, where time reversal makes them meet, and 3.6 meV higher than the band there. Near Γ they part by 2αk, with a linear coefficient α of 0.06 eV Å along [0 0 1] and next to nothing across it. The spins keep mostly to one axis, along [0 0 1]. Their component along it makes up 100% of their squared length, with each direction of k weighted by its splitting squared. Rashba's pattern makes up 0% of the spins' squared length, with the same weights.", "Spins at the conduction edge: the band's two branches lie within 1 meV of each other. Near Γ they have no splitting that is linear in k, or one with a coefficient under 0.05 eV Å. The fit gives about 0.009, which is too small to be resolved here."]}, "run_times": {"this_property": ["r²SCAN single point, 2 runs (9 atoms): 16 s (48 k-points) and 23 s (150 k-points) on 4 vCPUs (Intel Xeon).", "r²SCAN single point with band energies, 2 runs (9 atoms, 48 k-points): 22 s (bands at 25 k-points) and 25 s (bands at 34 k-points) on 4 vCPUs (Intel Xeon).", "r²SCAN+SOC single point with band energies (9 atoms, 48 k-points, with a search for the band edges over many further k-points): 26 s on 16 vCPUs (Intel Xeon).", "Together these used 13 vCPU-minutes."]}}